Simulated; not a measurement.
{"formula": "Ge5Si11", "space_group": "P1", "property": "Bader charges", "method": {"name": "r²SCAN, with Bader's analysis of the density", "program": "our DFT code", "known_error": "In our tests on over 100 crystals, our DFT code's and VASP's mean charges of an element differed by 0.01 e in the median, and by about 0.3 e at most, in perchlorates, where our DFT code's match a calculation with all the electrons."}, "notes": ["Sites are numbered by element in the order of the structure's list, and are given only where an element's atoms differ by 0.05 e or more.", "A Bader charge is not an oxidation state: in a salt it's usually smaller, and in an alloy it also counts how the atoms share the space.", "Our own script averages the atoms' charges, and gives any maximum of the density on a bond between two like atoms of a non-metal or metalloid to those atoms."], "structure": {"cell": {"a": 6.746, "b": 10.302, "c": 10.305, "alpha": 81.78, "beta": 83.75, "gamma": 70.9}, "sites": [["Ge", "1a", 0, 0, 0], ["Ge", "1a", 0.0013, 0.2508, 0.2503], ["Ge", "1a", 0.0026, 0.8747, 0.3742], ["Ge", "1a", 0.3691, 0.6746, 0.7389], ["Ge", "1a", 0.3714, 0.4253, 0.4813], ["Ge", "1a", 0.3717, 0.0438, 0.6137], ["Ge", "1a", 0.4945, 0.4347, 0.6925], ["Ge", "1a", 0.5025, 0.1852, 0.4357], ["Ge", "1a", 0.8722, 0.7317, 0.5514], ["Ge", "1a", 0.8784, 0.3563, 0.674], ["Si", "1a", 0.0007, 0.6251, 0.1265], ["Si", "1a", 0.0001, 0.375, 0.8795], ["Si", "1a", 0.3711, 0.2931, 0.8657], ["Si", "1a", 0.3738, 0.547, 0.1104], ["Si", "1a", 0.3794, 0.17, 0.2313], ["Si", "1a", 0.3799, 0.7965, 0.3585], ["Si", "1a", 0.379, 0.9191, 0.9877], ["Si", "1a", 0.4966, 0.8105, 0.5621], ["Si", "1a", 0.4995, 0.3132, 0.0637], ["Si", "1a", 0.4984, 0.0608, 0.8183], ["Si", "1a", 0.5018, 0.9369, 0.1881], ["Si", "1a", 0.5021, 0.5654, 0.3095], ["Si", "1a", 0.5016, 0.6868, 0.9424], ["Si", "1a", 0.8707, 0.2367, 0.0467], ["Si", "1a", 0.8691, 0.9836, 0.7972], ["Si", "1a", 0.8729, 0.8577, 0.1716], ["Si", "1a", 0.8733, 0.4874, 0.2967], ["Si", "1a", 0.874, 0.608, 0.9262], ["Si", "1a", 0.8781, 0.1089, 0.424], ["Si", "1a", 0.992, 0.7503, 0.7565], ["Si", "1a", 0.9959, 0.499, 0.4985], ["Si", "1a", 0.9955, 0.1208, 0.627]], "relaxed_in": "r²SCAN", "starting_structure": "a calculated one from the Open Quantum Materials Database"}, "values": {"mean_charges_e": {"Ge": -0.26, "Si": 0.12}, "charges_of_unlike_sites_e": {"Ge1": -0.36, "Ge2": -0.36, "Ge3": -0.28, "Ge4": -0.28, "Ge5": -0.19, "Ge6": -0.28, "Ge7": -0.1, "Ge8": -0.19, "Ge9": -0.29, "Ge10": -0.28, "Si1": 0.01, "Si2": 0.09, "Si3": 0.09, "Si4": 0.01, "Si5": 0.17, "Si6": 0.1, "Si7": 0.08, "Si8": 0.27, "Si9": 0.02, "Si10": 0.09, "Si11": 0.03, "Si12": 0.09, "Si13": 0.09, "Si14": 0.17, "Si15": 0.1, "Si16": 0.16, "Si17": 0.1, "Si18": 0.02, "Si19": 0.28, "Si20": 0.17, "Si21": 0.28, "Si22": 0.19}, "mean_basin_volumes_Å3": {"Ge": 22.9, "Si": 20.0}}, "ground_state": {"method": "r²SCAN", "program": "our DFT code", "energy_above_hull_meV_per_atom": 7, "magnetic_order": "none"}, "notes_on_the_results": {"notes": ["The remaining notes are on the crystal's structure and ground state.", "At its size, the gap in r²SCAN is typically 20 to 40% too narrow, by our tests, and can be under half the real one."]}, "run_times": {"this_property": ["Our DFT code, r²SCAN single point with Bader charges (32 atoms, 72 k-points): 43 s on 16 vCPUs (AMD EPYC)."]}}